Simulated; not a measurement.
{"material": "amorphous SiO₂", "defect": "Fe in place of Si", "method": "These results are calculated by density functional theory, in the hybrid HSE06 unless a key names another functional. The film is modelled by 6 periodic cells, with no surface, which were chosen from 12 for a low energy, a wide gap and few dangling bonds. First the learned potential PET-MAD-S 1.6 quenched them from the melt at about 80 K/ps, with springs to keep hot anions from pairing. r²SCAN then aged each by keeping whichever of over 100 local disturbances lowered it, and r²SCAN+rVV10 relaxed it to zero stress. Plain r²SCAN then relaxed its atoms once more. Each site is a random Si atom of a cell. The film only relaxes about the defect, and isn't melted or annealed with it, so an impurity that was there during growth may be bonded otherwise. Our plane-wave PAW DFT code relaxed each charge at fixed volume and spin, first in r²SCAN (500 eV) from distorted starts and from the neighbouring charges' structures, and then in HSE06 (450 eV) from the best of those, at the k-point (¼, ¼, ¼), with Γ too for the band edges. Spin–orbit coupling and zero-point motion are left out. Charged cells have Kumagai and Oba's correction, and vertical levels that of Gake et al., both in our own code, with the film's dielectric constants from perturbation theory in r²SCAN, at Γ in one to three of its cells.", "known_error": "In our tests, mostly on vacancies, H and main-group guests in oxides and nitrides, a site's thermodynamic level in HSE06 moved by 0.05 eV in VASP at the same structures (root mean square), by 0.2 in a cell four times as large, and by 0.2 with 60% more starts, which moved a mean of six sites by 0.1. Most hardly moved, and a few by 1 eV or more. Those starts moved HSE06's vertical levels by 0.4 eV, and formation energies in both HSE06 and r²SCAN by 0.2, apart from two sites in Si₃N₄. Where we compared them, HSE06's gaps of such cells lay from about 1.5 eV under measured ones (SiO₂ and AlN) to about 1 over (Nb₂O₅), so whether a level near an edge is in a real film's gap isn't settled.", "check_against_measurements": "In HSE06, eleven vertical levels in amorphous oxides were 0.9 eV from measured absorption, photoemission and detrapping energies (root mean square), which misses our bar of 0.6, though an absorption also has the attraction that these leave out. The error in a change was 1.2 eV, against 2.1 for predicting none. HSE06's thermodynamic levels in two silicate glasses failed against redox potentials in melts: under 80% of pairs were in order, and changes were worse than predicting none. A melt compensates each charge and these cells don't, and the errors follow the defect's charge, by about 1 eV for each unit.", "warnings": ["Some of these results are doubtful; see the notes after them."], "definitions": "A level is the Fermi level at which two relaxed charges are equal in energy, whatever barrier lies between them. A vertical level keeps the atoms of its first charge, and has no attraction between electron and hole. Each method's edges are its own highest filled and lowest empty levels of the same cell with nothing added. They can be tail states, and they and the film's own traps can lie on the miscoordinated atoms that a fast quench leaves. U is the level at which a charge gains an electron less that at which it loses one. It is given only at sites where every carrier is on or beside the defect, and the spin on the Fe changes in both steps with no bond between anions made or broken, so its mean needn't be the difference of the mean levels. A carrier counts as spread if under about half of it lies in a sphere of 15 atoms' volume. So small a cell can't hold a shallow, hydrogen-like state. A state with no unpaired electron is spin-restricted. Each method has its own state of each charge, which is the lowest that it found, except that one with a spread carrier has to be 0.7 eV lower to count, and one with a carrier trapped elsewhere 0.5 eV. Charges that weren't tried can be lower, as the film itself can trap further carriers. A bond is any contact within 0.45 Å of the covalent radii's sum that no third atom bridges at over 80°. Formation energies have the Fermi level at the method's own valence edge, and exchange atoms with bcc Fe and Si. They leave out what the glass itself gained, where undoing the defect shows a gain. If the Fe held all the change, its formal valence would be the charge plus 4.", "charges_tried": ["+1", "0", "−1", "−2"], "charges_left_out_as_too_large_for_the_cell": ["−3"], "sites": 6, "levels": [{"charges": "+1/0", "above_valence_edge_in_hse06_ev": {"mean": 0.52, "standard_deviation": 0.17, "sites": 6}, "below_conduction_edge_in_hse06_ev": {"mean": 6.97, "standard_deviation": 0.16, "sites": 6}, "above_valence_edge_by_site_in_hse06_ev": [0.69, 0.36, 0.59, 0.26, 0.6, 0.61], "above_valence_edge_in_r2scan_ev": {"mean": 0.32, "standard_deviation": 0.17, "sites": 6}, "notes_on_hse06": ["At 1 of the 6 sites the spin changes on the atoms beside the Fe, and hardly on the Fe itself."]}, {"charges": "0/−1", "above_valence_edge_in_hse06_ev": {"mean": 2.42, "standard_deviation": 0.19, "sites": 6}, "below_conduction_edge_in_hse06_ev": {"mean": 5.07, "standard_deviation": 0.19, "sites": 6}, "above_valence_edge_by_site_in_hse06_ev": [2.6, 2.07, 2.55, 2.52, 2.42, 2.36], "above_valence_edge_in_r2scan_ev": {"mean": 2.19, "standard_deviation": 0.19, "sites": 6}}, {"charges": "−1/−2", "above_valence_edge_in_hse06_ev": {"mean": 6.96, "standard_deviation": 0.21, "sites": 6}, "below_conduction_edge_in_hse06_ev": {"mean": 0.53, "standard_deviation": 0.22, "sites": 6}, "above_valence_edge_by_site_in_hse06_ev": [7.1, 6.58, 7.09, 6.85, 7.15, 7.02], "above_valence_edge_in_r2scan_ev": {"mean": 6.34, "standard_deviation": 0.17, "sites": 6}}], "vertical_levels": [{"from_charge": "+1", "to_charge": "0", "above_valence_edge_in_hse06_ev": {"mean": 1.86, "standard_deviation": 0.16, "sites": 6}, "below_conduction_edge_in_hse06_ev": {"mean": 5.64, "standard_deviation": 0.16, "sites": 6}, "above_valence_edge_by_site_in_hse06_ev": [1.83, 2.02, 1.92, 1.57, 1.95, 1.85]}, {"from_charge": "0", "to_charge": "+1", "above_valence_edge_in_hse06_ev": {"mean": -0.37, "standard_deviation": 0.08, "sites": 5}, "below_conduction_edge_in_hse06_ev": {"mean": 7.87, "standard_deviation": 0.06, "sites": 5}, "above_valence_edge_by_site_in_hse06_ev": [-0.23, -0.44, -0.41, null, -0.38, -0.39], "notes_on_hse06": ["At 5 of the 6 sites it lies within the valence band.", "At 1 of the 6 sites there is no value, as a carrier lay away from the defect, the orbital nearest the gap wasn't the defect's, the changed state wasn't found on it, or a calculation failed. The mean leaves such sites out."]}, {"from_charge": "0", "to_charge": "−1", "above_valence_edge_in_hse06_ev": {"mean": 3.86, "standard_deviation": 0.29, "sites": 6}, "below_conduction_edge_in_hse06_ev": {"mean": 3.64, "standard_deviation": 0.28, "sites": 6}, "above_valence_edge_by_site_in_hse06_ev": [4.17, 3.38, 4.09, 3.97, 3.82, 3.71]}, {"from_charge": "−1", "to_charge": "0", "above_valence_edge_in_hse06_ev": {"mean": 1.25, "standard_deviation": 0.12, "sites": 6}, "below_conduction_edge_in_hse06_ev": {"mean": 6.24, "standard_deviation": 0.13, "sites": 6}, "above_valence_edge_by_site_in_hse06_ev": [1.3, 1.04, 1.34, 1.36, 1.23, 1.25]}, {"from_charge": "−1", "to_charge": "−2", "above_valence_edge_in_hse06_ev": {"mean": 8.29, "standard_deviation": 0.16, "sites": 6}, "below_conduction_edge_in_hse06_ev": {"mean": -0.8, "standard_deviation": 0.17, "sites": 6}, "above_valence_edge_by_site_in_hse06_ev": [8.39, 8.11, 8.4, 8.1, 8.47, 8.29], "notes_on_hse06": ["At all 6 sites it lies within the conduction band."]}, {"from_charge": "−2", "to_charge": "−1", "above_valence_edge_in_hse06_ev": {"mean": 5.49, "standard_deviation": 0.34, "sites": 6}, "below_conduction_edge_in_hse06_ev": {"mean": 2.0, "standard_deviation": 0.34, "sites": 6}, "above_valence_edge_by_site_in_hse06_ev": [5.73, 4.93, 5.74, 5.6, 5.21, 5.76]}], "u_by_charge_in_hse06_ev": {"0": {"mean": 1.94, "standard_deviation": 0.2, "sites": 5}, "−1": {"mean": 4.54, "standard_deviation": 0.14, "sites": 6}}, "states_in_hse06": [{"charge": "+1", "sites_by_where_its_carriers_lie": {"on or beside the defect": 6}, "sites_where_it_is_the_lowest_of_the_charges_tried_somewhere_in_the_gap": 6, "sites_by_unpaired_electrons": {"3": 5, "5": 1}, "sites_by_element_with_most_spin": {"Fe": 6}, "spin_on_the_added_Fe_where_the_state_has_unpaired_electrons": {"mean": 2.82, "standard_deviation": 0.36, "sites": 6}, "bonds_of_the_added_Fe": {"O": {"mean_number": 4.2, "mean_length_angstrom": 1.73}}, "formation_energy_in_r2scan_ev": {"mean": 5.87, "standard_deviation": 0.14, "sites": 6}}, {"charge": "0", "sites_by_where_its_carriers_lie": {"on or beside the defect": 6}, "sites_where_it_is_the_lowest_of_the_charges_tried_somewhere_in_the_gap": 6, "sites_by_unpaired_electrons": {"4": 6}, "sites_by_element_with_most_spin": {"Fe": 6}, "spin_on_the_added_Fe_where_the_state_has_unpaired_electrons": {"mean": 3.43, "standard_deviation": 0.04, "sites": 6}, "bonds_of_the_added_Fe": {"O": {"mean_number": 4.2, "mean_length_angstrom": 1.78}}, "formation_energy_in_r2scan_ev": {"mean": 6.19, "standard_deviation": 0.18, "sites": 6}}, {"charge": "−1", "sites_by_where_its_carriers_lie": {"on or beside the defect": 6}, "sites_where_it_is_the_lowest_of_the_charges_tried_somewhere_in_the_gap": 6, "sites_by_unpaired_electrons": {"5": 6}, "sites_by_element_with_most_spin": {"Fe": 6}, "spin_on_the_added_Fe_where_the_state_has_unpaired_electrons": {"mean": 4.24, "standard_deviation": 0.02, "sites": 6}, "bonds_of_the_added_Fe": {"O": {"mean_number": 4.0, "mean_length_angstrom": 1.85}}, "formation_energy_in_r2scan_ev": {"mean": 8.38, "standard_deviation": 0.28, "sites": 6}}, {"charge": "−2", "sites_by_where_its_carriers_lie": {"on or beside the defect": 6}, "sites_where_it_is_the_lowest_of_the_charges_tried_somewhere_in_the_gap": 6, "sites_by_unpaired_electrons": {"4": 6}, "sites_by_element_with_most_spin": {"Fe": 6}, "spin_on_the_added_Fe_where_the_state_has_unpaired_electrons": {"mean": 3.68, "standard_deviation": 0.01, "sites": 6}, "bonds_of_the_added_Fe": {"O": {"mean_number": 4.0, "mean_length_angstrom": 1.98}}, "formation_energy_in_r2scan_ev": {"mean": 14.72, "standard_deviation": 0.45, "sites": 6}}], "film": {"cells": 6, "atoms_in_a_cell": {"O": 72, "Si": 36}, "atoms_of_all_its_cells_by_number_of_bonds_in_r2scan": {"O": {"2": 432}, "Si": {"4": 216}}, "density_in_r2scan_rvv10_g_per_cm3": 2.26, "static_dielectric_constant_in_r2scan": 3.8, "electronic_dielectric_constant_in_r2scan": 2.14, "gap_in_hse06_ev": 7.49, "gap_in_r2scan_ev": 6.37, "cells_found_to_trap_one_hole_stably_with_nothing_added_in_hse06": "2 of 6", "cells_found_to_trap_one_electron_stably_with_nothing_added_in_hse06": "1 of 6"}, "notes_on_the_results": {"warnings": ["HSE06 often shares a hole between two O in silica, as at five of our six sites of Al there, where spin resonance finds it on one."]}, "run_times": ["a batch of r²SCAN relaxations in our DFT code, 90 runs (108 atoms): 15 to 2,701 s each on 16 vCPUs (AMD EPYC, Intel Xeon).", "a batch of r²SCAN single points in our DFT code, 6 runs (108 atoms): 9 to 12 s each on 16 vCPUs (AMD EPYC).", "a batch of HSE06 relaxations in our DFT code, 36 runs (108 atoms): 55 to 4,633 s each on 16 vCPUs (AMD EPYC).", "a batch of HSE06 single points in our DFT code, 12 runs (108 atoms): 28 to 3,750 s each on 16 vCPUs (AMD EPYC)."]}